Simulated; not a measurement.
{"formula": "ZrNi2Ir", "space_group": "P4/mmm", "property": "magnetic moments under pressure", "method": {"name": "r²SCAN, from cells of slightly less and more volume with the shape and atoms relaxed, at 0 K", "program": "dft", "known_error": "In our tests of r²SCAN on three strongly magnetic metals, the net moment's fall with pressure was within 12% of the measured one in two of them, but three times too small in YFe₂, and in 29 crystals whose d ln m/d ln V was 1 or more, another meta-GGA found no magnetic order in half, and typically differed by a factor of two in the rest."}, "notes": ["The values leave out spin–orbit coupling."], "caution": "The crystal's structure or ground state is in some doubt; see the notes after the results.", "values": {"log_moment_slope_with_log_volume": 7.53, "hydrostatic_bulk_modulus_GPa": 210}, "structure": {"cell": {"a": 3.808, "c": 3.814}, "sites": [["Zr", "1a", 0, 0, 0], ["Ni", "2e", 0, 0.5, 0.5], ["Ir", "1c", 0.5, 0.5, 0]], "relaxed_in": "r²SCAN", "starting_structure": "a calculated one from the Alexandria database"}, "ground_state": {"method": "r²SCAN", "program": "dft", "energy_above_hull_meV_per_atom": 4, "magnetic_order": "ferromagnetic"}, "notes_on_the_results": {"notes": ["With 2% less and more volume (steps of 0.02 in ln V), and the shape and atoms relaxed, in the same magnetic order, the pressure changes by +4.40 and −3.98 GPa, which is a bulk modulus of 210 GPa. Each 1% of volume changes a by 0.26% and c by 0.49%.", "The integral of the spin density's size, which is 0.19 μB per atom, changes by −14.06% when squeezed and by +16.06% when stretched, so d ln m/d ln V is 7.53. The net moment changes by −0.054 and +0.062 μB per formula unit.", "The remaining notes are on the crystal's structure and ground state.", "DFT often gives a metal weak moments that the real one lacks, so this one's may not be real."]}, "run_times": {"this_property": ["r²SCAN relaxation in a fixed cell, 7 runs (4 atoms, 3,718 k-points, spin-polarised, 1 step): 8 to 13 s each on 16 vCPUs, summing to 73 s."]}}